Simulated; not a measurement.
{"formula": "NiIrBi6", "space_group": "C2/m", "property": "electric field gradients and quadrupole couplings", "method": {"name": "r²SCAN+rVV10", "program": "our DFT code", "known_error": "These runs use's own PAW data, which differ from the ground state's."}, "notes": ["Spin–orbit coupling is left out, which can move the gradients at and beside Ir and Bi. In our tests it moved some heavy elements' by next to nothing, and Bi's in Bi₂Se₃ by over half."], "caution": "Some of these results are doubtful; see the notes after them.", "structure": {"cell": {"a": 13.588, "b": 9.626, "c": 9.61, "beta": 134.96}, "sites": [["Ni", "4e", 0.25, 0.25, 0], ["Ir", "4f", 0.25, 0.25, 0.5], ["Bi", "4i", 0.1538, 0, 0.3162], ["Bi", "4i", 0.1636, 0, 0.9944], ["Bi", "8j", 0.0041, 0.3336, 0.6632], ["Bi", "8j", 0.166, 0.3409, 0.1618]], "relaxed_in": "r²SCAN+rVV10", "starting_structure": "a calculated one from the Alexandria database"}, "values": {"sites": {"Ni": {"Vzz_1e21_V_per_m2": 0.96, "asymmetry": 0.89, "isotope": "61Ni", "quadrupole_coupling_size_MHz": 3.78, "highest_NQR_line_MHz": 2.13}, "Ir": {"Vzz_1e21_V_per_m2": 2.54, "asymmetry": 0.98, "isotope": "191Ir", "quadrupole_coupling_size_MHz": 50.1, "highest_NQR_line_MHz": 28.8}, "Bi1": {"Vzz_1e21_V_per_m2": -36.9, "asymmetry": 0.99, "isotope": "209Bi", "quadrupole_coupling_size_MHz": 377, "highest_NQR_line_MHz": 57.6}, "Bi2": {"Vzz_1e21_V_per_m2": -19.8, "asymmetry": 0.3, "Vzz_axis": "along b", "isotope": "209Bi", "quadrupole_coupling_size_MHz": 202, "highest_NQR_line_MHz": 33.4}, "Bi3": {"Vzz_1e21_V_per_m2": -32.5, "asymmetry": 0.56, "Vzz_axis": "at 37° to its shortest bond (to Ni)", "isotope": "209Bi", "quadrupole_coupling_size_MHz": 332, "highest_NQR_line_MHz": 53.8}, "Bi4": {"Vzz_1e21_V_per_m2": -32.5, "asymmetry": 0.54, "Vzz_axis": "at 38° to its shortest bond (to Ni)", "isotope": "209Bi", "quadrupole_coupling_size_MHz": 331, "highest_NQR_line_MHz": 53.9}}}, "ground_state": {"method": "r²SCAN+rVV10", "program": "our DFT code", "energy_above_hull_meV_per_atom": 24, "magnetic_order": "none"}, "notes_on_the_results": {"notes": ["The gradients are for atoms at rest. Vzz is the tensor's principal value of largest size. A coupling is the size of eQVzz/h, for the isotope's tabulated quadrupole moment Q (Stone, IAEA, INDC(NDS)-0833, 2021, and for Bi arXiv:2503.19488). A site's number counts its element's sites in the structure's order.", "By Löwdin's projections in our DFT code, Bi1's p orbital along the axis of Vzz holds 1.13 electrons, and the two across it 1.01 each on average; Bi3's p orbital along the axis of Vzz holds 1.14 electrons, and the two across it 1.02 each on average; Bi4's p orbital along the axis of Vzz holds 1.14 electrons, and the two across it 1.02 each on average. These counts move charge from anions to cations, so they compare only between sites with like neighbours, and to about 0.03 electron. In our tests an imbalance of under 0.2 electron followed the gradient poorly.", "The gradient at Ir is less sure than the known error says.", "The gradient at Ni is less sure than the known error says. In our repeats of gradients over 0.3 × 10²¹ V/m² that passed our other checks, our DFT code's and VASP's sizes differed by over a quarter at 17 of 48 sites of Ni, against 4% of the sites of most other elements.", "At Ni and Ir, a coarser mesh of k-points may change the gradient by up to a quarter, or by 0.04 × 10²¹ V/m² where it is small.", "Where the asymmetry is near 1, Vzz's sign and axis say little."]}, "run_times": {"this_property": ["Our DFT code, r²SCAN+rVV10 single point with electric field gradients (16 atoms, 500 k-points): 83 s on 16 vCPUs (Intel Xeon).", "Our DFT code, r²SCAN+rVV10 single point with electric field gradients on a coarser k-mesh as a check (16 atoms, 192 k-points): 92 s on 4 vCPUs (Intel Xeon).", "Our DFT code, r²SCAN+rVV10 single point (16 atoms, 192 k-points): 28 s on 16 vCPUs (AMD EPYC).", "Together these used 36 vCPU-minutes."]}}